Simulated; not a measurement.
{"formula": "Ni2Rh", "space_group": "Cmcm", "property": "magnetic ground state among collinear orders", "method": {"name": "r²SCAN", "program": "dft", "known_error": "On metals of V to Ni other than oxides and halides in our tests, it told rightly whether a magnet has a net moment or is an antiferromagnet in 82 of 96, made strong magnets' net moments 14% too large on average, and gave moments to 13 of 22 that have no magnetic order. Its competing phases and elements may have used any of our builds. Put on one zero, their energies agreed within 0.13 meV per atom in nine of ten, but about one magnetic run in fifty ended in another state."}, "notes": ["The moments are spins alone, and a site's is that within a sphere whose radius is about 0.4 of its atom's shortest bond.", "A label such as Ni1 counts that element's sites, in the structure's order.", "Moments that are too large can reverse the polarisation's sign, as they do in iron.", "In our tests r²SCAN made most magnetic metals' net moments too large, a few by over half. A weak moment can be several times too large, and even a large one may not be real."], "caution": "Some of these results are doubtful; see the notes after them.", "values": {"magnetic_order": "ferromagnetic", "kind_of_order_is_decided_in_this_method": true, "net_moment_μB_per_formula_unit": 2.69, "magnetisation_T": 0.88, "site_moments_μB": {"Ni1": 0.97, "Ni2": 0.97, "Rh": 0.92}, "spin_polarisation_at_fermi_level_percent": -69, "list_of_orders": [{"order": "parallel spins", "energy_meV_per_magnetic_atom": 0}, {"order": "spins opposed in none of the Ni2–Rh pairs at 2.51 Å, none of the Ni1–Ni2 pairs at 2.54 Å, none of the Ni2–Rh pairs at 2.55 Å, none of the Ni2–Ni2 pairs at 2.56 Å and all of the Ni1–Ni1 pairs at 2.58 Å (0.6 to 0.9 μB on Ni and 0.4 μB on Rh)", "energy_meV_per_magnetic_atom": 58}, {"order": "spins opposed in none of the Ni2–Rh pairs at 2.51 Å, none of the Ni1–Ni2 pairs at 2.54 Å, all of the Ni2–Rh pairs at 2.55 Å, all of the Ni2–Ni2 pairs at 2.56 Å and none of the Ni1–Ni1 pairs at 2.58 Å (0.5 to 0.8 μB on Ni and 0.7 μB on Rh)", "energy_meV_per_magnetic_atom": 70}, {"order": "spins opposed in all of the Ni2–Rh pairs at 2.51 Å, all of the Ni1–Ni2 pairs at 2.54 Å, none of the Ni2–Rh pairs at 2.55 Å, all of the Ni2–Ni2 pairs at 2.56 Å and none of the Ni1–Ni1 pairs at 2.58 Å (0.3 to 0.8 μB on Ni and 0.5 μB on Rh)", "energy_meV_per_magnetic_atom": 75}]}, "structure": {"cell": {"a": 3.605, "b": 10.893, "c": 3.624}, "sites": [["Ni", "4c", 0, 0.0841, 0.25], ["Ni", "4c", 0, 0.752, 0.25], ["Rh", "4c", 0, 0.4123, 0.25]], "relaxed_in": "r²SCAN", "starting_structure": "a calculated one from the Alexandria database"}, "ground_state": {"method": "r²SCAN", "program": "dft", "energy_above_hull_meV_per_atom": 8}, "notes_on_the_results": {"notes": ["By their coarse meshes of k-points, the list's energies can be several meV off.", "The polarisation is averaged over about 0.1 eV, and is negative since it favours the minority spin.", "This is the lowest state found from 33 collinear starts. The list's distances and energies, per Ni or Rh atom, are from rougher runs with fewer k-points, on the structure relaxed from parallel spins. With the two compared states relaxed and with the full k-points, the best other state lies 52 meV per Ni or Rh atom higher. The list leaves out further states, from +76 up.", "The ground state leaves out spin–orbit coupling, which is strong on Rh, and can change or remove the moments, and with them the order and any gap."]}}